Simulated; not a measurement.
{"formula": "NiZr2Te4", "space_group": "Cm", "property": "optical response and colour of a metal", "method": {"name": "r²SCAN+rVV10", "program": "dft", "known_error": "In our tests on 21 metals, its reflectance near 633 nm missed the measured one by 4 percentage points in the median, but by 19 to 28 in copper, TiN and AuAl₂, and in an earlier test by 38 in VN."}, "notes": ["The spectrum is that of independent particles, without local fields or spin–orbit coupling. The free electrons' damping isn't calculated, but taken as 0.1 eV. The transitions between bands are smeared by 0.1 eV, and their lifetimes, which would smooth peaks and dips, are left out.", "A reflectance is a flat surface's at normal incidence, and the colour is that of its mirror reflection in daylight. They and ε are means over polarisations. The film is free-standing and has that mean ε, and the sunlight is AM1.5G. The sphere is far smaller than the wavelength, and a value for a range is a mean over photon energy."], "caution": "Some of these results are doubtful; see the notes after them.", "structure": {"cell": {"a": 14.677, "b": 4.05, "c": 6.944, "beta": 118.05}, "sites": [["Ni", "2a", 0, 0, 0], ["Zr", "2a", 0.1682, 0, 0.4902], ["Zr", "2a", 0.6539, 0, 0.9983], ["Te", "2a", 0.0279, 0, 0.6788], ["Te", "2a", 0.2977, 0, 0.2898], ["Te", "2a", 0.524, 0, 0.2121], ["Te", "2a", 0.798, 0, 0.7998]], "relaxed_in": "r²SCAN+rVV10", "starting_structure": "a calculated one, made by putting other elements into a structure from the Materials Project or the Crystallography Open Database and relaxing it with the learned potential PET-OMat"}, "values": {"unscreened_plasma_energy_of_free_electrons_eV": null, "polarisation_of_plasmon_and_onset": "none, as they are those of the mean ε", "lowest_plasmon_eV": null, "interband_onset_eV": null, "reflectance_percent": {"450 nm": 41, "550 nm": 41, "633 nm": 40, "650 nm": 40}, "permittivity_at_633_nm": {"ε1": 7.4, "ε2": 12}, "interband_ε2": {"0.5 eV": 14, "0.75 eV": 23, "1 eV": 25, "1.25 eV": 21, "1.5 eV": 16, "2 eV": 12, "3 eV": 13, "5 eV": 8.6}, "colour_CIELAB": {"L*": 70, "a*": -1, "b*": -1, "C*": 1}, "sunlight_absorbed_by_an_opaque_piece_percent": 55, "daylight_through_a_10_nm_film_percent": 33, "width_of_hyperbolic_range_eV": 0.0, "absorption_of_a_small_sphere_in_water_um2_per_um3": {"400 to 700 nm": 13, "700 to 1350 nm": 5.9}, "mean_interband_ε2_from_800_to_2500_nm": 21}, "ground_state": {"method": "r²SCAN+rVV10", "program": "dft", "energy_above_hull_meV_per_atom": 26, "magnetic_order": "none"}, "notes_on_the_results": {"notes": ["In this method it is a semimetal, whose few free carriers depend on how the Fermi level is smeared. Their plasma energy comes out about 1.2 eV (1.4 along c, 1.3 along b and 1.0 perpendicular to the bc plane), which is too rough to count as a value, and the plasmon gets none either.", "Up to 8 eV, the mean ε₂ of the transitions between bands has a local peak of 26 at 0.9 eV. It is already over 1 at 0.3 eV, the lowest energy that is looked at, so no onset is given.", "At 633 nm, depending on the polarisation, the reflectance runs from 39 to 42%, a contrast of 3 points.", "The absorption of a small sphere of it in water has no strong, clear peak between 0.5 and 5 eV, but rises to 52 μm² per μm³ by 5 eV. The sphere's plasmon needs ε₁ near −3.5 and a small ε₂.", "From 6.08 eV to 6.67 eV, ε₁ is negative for one polarisation and positive for another, and that is the widest of several such stretches. But to count as hyperbolic it has to be larger in size than ε₂ in both, and no such range is 0.05 eV wide. Within that stretch it comes nearest at 6.44 eV, where ε is −0.51 + 8.1i at 5° from a and 0.45 + 6.8i nearly perpendicular to the ab plane."]}, "run_times": {"this_property": ["r²SCAN+rVV10 single point with independent-particle optics (7 atoms, 384 k-points, 120 bands, k·p interpolation between the k-points): 57 s on 16 vCPUs (AMD EPYC)."]}}